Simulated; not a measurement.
{"title": "A matched pair for the selective deposition of Ru: Ru(EtCp)₂, with aniline as the inhibitor, on Cu(100) and on SiOCH", "precursor": "Ru(EtCp)₂ [bis(ethylcyclopentadienyl)ruthenium]", "inhibitor": "aniline", "series": ["Selective deposition: Ru(EtCp)₂ [bis(ethylcyclopentadienyl)ruthenium], after aniline, on two surfaces. The first is each member in turn, and the second is methylated amorphous SiO₂ (a model of SiOCH), with 2.8 Si–CH₃ and 1.4 OH per nm²"], "method": "Plane-wave PAW DFT, on periodic slabs. Learned potentials quenched any glass and proposed the poses and paths, and r²SCAN+rVV10 refined the lowest, so it gives the structures, bond lengths and charges. The other functionals' energies are single points on those structures, with hybrids only where the slab has a gap. A lower pose or path may exist, and only a few sorts of first reaction were searched. On a layer those were up to three sorts at what is left of the surface, and one attack on the inhibitor.", "known_errors": "Such calculations failed our test of whether they predict a measured selectivity. A kinetic rule, which we fixed beforehand, turned their energies into a call of growth on one surface, on the other, or with no selectivity. It was right for 22 of 50 published cases (44%), where always saying “no selectivity” is right for 25. Of the 25 selective cases it got 6 and had 3 backwards, and it called 9 of the other 25 selective. Where all the functionals agreed it was right for 19 of 38. On 24 further cases it got 11, as does that same guess. This tests the slabs, the energies and that rule together, and says nothing of any one energy's accuracy. The simpler comparisons of rates that are given here weren't tested themselves, and neither they nor the methods' agreement should be read as a forecast of whether or where a film grows. Each surface is one small, ideal patch, which is taken to stay as it is. A rate is that of the most reactive site that was found, however scarce, so a face with few such sites can seem as reactive as one with many. Steps, grain boundaries, dirt, later reactions, the precursor's decomposition in the gas and the growth of nuclei are left out, so a ratio of first steps' rates isn't a film's selectivity. This method's transition states missed our check against measurements: r²SCAN+rVV10 put 18 of 19, mostly of small molecules on silicon and metals, lower against the gas than experiments do, and was off by 0.38 eV on average (76% of their mean size, or 3.7 decades in a rate at 250 °C), and rev-vdW-DF2 by 0.30 eV (59%). A second check judged r²SCAN+rVV10's mean errors by pass marks that we fixed beforehand. Its measurements are mostly of small molecules, and its desorptions mostly of weakly bound ones, near 200 K. The 55 free-energy barriers to desorption from metals were 22% off, mostly too high, which passes, but is no better than guessing one value for all (rev-vdW-DF2 was 30% off, mostly too low, and misses). Without Au and Ag r²SCAN+rVV10's error is 32%, which would miss. The 31 on bare oxides and graphite were 18% off, which passes (rev-vdW-DF2 was 29% off, and misses). The 20 prefactors of desorption were 1.5 decades off, mostly too high, which only just passes, but is no better than guessing one value for all. The 16 free-energy barriers to a first reaction on metals were 26% off, mostly too low, which misses (rev-vdW-DF2 was 26% off, mostly too low, and misses). The 14 free-energy barriers to a layer's decomposition on metals were 51% off, mostly too high, which misses, and is no better than guessing one value for all (rev-vdW-DF2 was 50% off, and misses). The worst was four times too high, in a perfect layer that left its fragments no free site, and 3 more layers gave no value. The 10 chances that a precursor reacts at a collision were 4.2 decades off, too high in 8, which misses, and is no better than guessing one value for all (rev-vdW-DF2 was 4.0 decades off, too high in 8, and misses). About half of those references are our estimates from the dose that saturates a face, whereas the calculation is for its best site. The 12 chances that H₂ or CH₄ reacts at a collision with a metal were 1.6 decades off, too high in 12, which passes (rev-vdW-DF2 was 1.0 decades off, too high in 10, and passes). The 43 full layers' densities were 27% off, which misses. On metals the outcome was right for 42 of 43 molecules that react on heating, and 18 of 27 that leave whole, which misses. Another 5 of its slowest cases hadn't ended. No rate was checked for a precursor of Mo, Ru or Hf, on a native oxide, or for any precursor on a layer. The SiOCH slab may not be in its lowest form. ", "definitions": "Energies are electronic ones, in eV, with no zero-point term. A binding energy, a top and a reaction energy count from the surface and the molecule apart, and are negative where they lie lower. A reaction's top is its highest saddle, or what stands in for one, and its products may lie higher still. Its barrier is that top above the whole molecule's bound state, as it's given. No barrier was searched between that state and the gas or a path's start, so the desorption barrier is taken as the binding's size. A reaction's values are those of the site where its path was followed, and its product may lie lower at another. A table of the fastest reaction's rates takes each method's own fastest at each temperature. But on a layer each reaction's way in from the gas was followed too, and gives the top where it's the harder step. A star marks what is bound to the surface, and ·H a molecule or ligand that has taken up a hydrogen.", "rates": {"about": "Rates are by transition-state theory, from each named method's energies on r²SCAN+rVV10's structures, with a value for each temperature. The spread is the range of the methods' logarithms. rev-vdW-DF2 and optB88-vdW are close kin, so their agreement shows little. Gases are ideal, with their translation, rigid rotation, symmetry number and spin. Calculated vibrations are r²SCAN+rVV10's harmonic ones, of the whole molecule and of the surface's light atoms that it engages. A small imaginary one counts as real, and any under 50 cm⁻¹ is raised to that. Estimated vibrations come from a rule of ours, which turns a gas's rigid motions into soft vibrations and is fitted to calculated ones, so their prefactors are only typical ones. On 919 calculated states, most of them outside that fit, it misses the free energy's thermal part by 12% on average (about 13-fold in a rate at 280 °C), and by far more with bulky ligands, so it's shifted to match a like calculated state where there is one. For a bulky precursor that is bonded or reacting on an insulator's layer, that shift instead comes from fits of ours to how tightly its structure is held, made on about 4,000 calculated states. With each face left out in turn, they miss those states' thermal part by 5% on average (about threefold in a rate at 250 °C). They're less sure in the most crowded states, and at a top that is no saddle. On a conductor's layer the same fits are used, and are less sure, since they were made on insulators. They're corrected there by half of their mean miss on the clean face, for that precursor or else for others. Every site is taken to cover 0.2 nm², to match the calculated one, to ignore its neighbours and to trap each molecule that strikes it while it's empty. Desorption follows from that by detailed balance. “At once” marks a constant over kT/h, about 10¹³ s⁻¹, where this theory fails and no spread is given. A reaction's rate is how fast an unreacted site is converted for good, if that were its only reaction. A product can fall back until its by-product leaves, or until a further step uses it up, which is assumed to take a second. Only the time that a site spends unreacted is counted, so a rate can exceed that step's. An H atom that splits off an arriving molecule on a metal is assumed not to return. The rate includes the wait for a molecule, so it can't exceed the collisions, and methods that all reach that limit may still differ on the barrier. Tunnelling, other conformers and a weakly bound molecule's free gliding are left out, so the spread isn't the whole error. These are single steps on an ideal face, and not rates of growth.", "celsius": [150, 250, 350], "pressures_Pa": {"precursor": 10, "inhibitor": 100}}, "surfaces": {"Cu(100)": {"is": "bare Cu(100)", "work_function_eV": {"r²SCAN+rVV10": 4.66}}, "SiOCH": {"is": "methylated amorphous SiO₂ (a model of SiOCH), with 2.8 Si–CH₃ and 1.4 OH per nm²", "note": "This is one patch of 1.5 nm² of one glass, whose sites differ from each other and from other patches'. It has strained small rings, and hollows about 5 Å deep. Its methyls are all on top, where a real low-k film also has them inside, and often pores.", "slab's_band_edges_from_the_vacuum_eV": {"r²SCAN+rVV10": {"highest_filled": -7.73, "lowest_empty": -1.43}, "HSE06-D3(BJ)": {"highest_filled": -8.57, "lowest_empty": -1.24}}}}, "precursor_on_the_clean_surfaces": {"Cu(100)": {"cell": "1.01 nm², 64 atoms before the gas, 4×4 k-points and 510 eV", "doubts": ["Some of these results are doubtful; see the notes after them."], "whole_molecule": {"held_by": "no bond or hydrogen bond, going by distances", "shortest_distances_Å": {"its C to the face's Cu": 2.49}, "bader_charge_of_the_bound_molecule_e": -0.02, "binding_energy_eV": {"r²SCAN+rVV10": -1.21, "rev-vdW-DF2": -0.87, "optB88-vdW": -1.04, "spread": "0.34 eV (28%)"}, "vibrations": "calculated", "desorption": {"log10_prefactor_per_second_at_250_C": 17.1, "log10_rate_constant_per_second": {"r²SCAN+rVV10": [3.5, 6.1, 7.9], "rev-vdW-DF2": [7.5, 9.4, 10.6], "optB88-vdW": [5.5, 7.8, 9.2], "spread": [4.0, 3.3, 2.7]}}}, "fastest_reaction_by_r²SCAN+rVV10_at_250_C": {"equation": "Ru(EtCp)₂ → C₁₄H₁₇Ru* + H*, by C–H scission", "doubts": ["Some of these results are doubtful; see the notes after them."], "sort": "scission of one of its C–H bonds", "lengths_at_its_top_Å": {"C–H, parting": 1.62}, "bader_charge_of_the_gas's_atoms_at_its_end_e": -0.67, "barrier_eV": {"r²SCAN+rVV10": 1.08, "rev-vdW-DF2": 1.16, "optB88-vdW": 1.17, "spread": "0.09 eV (8%)"}, "top_eV": {"r²SCAN+rVV10": -0.12, "rev-vdW-DF2": 0.29, "optB88-vdW": 0.13, "spread": "0.41 eV (342%)"}, "reaction_energy_eV": {"r²SCAN+rVV10": -1.18, "rev-vdW-DF2": -0.58, "optB88-vdW": -0.71, "spread": "0.60 eV (51%)"}, "vibrations": "calculated", "log10_prefactor_per_second_at_250_C": 12.5, "notes_on_the_results": {"doubts": ["By r²SCAN+rVV10 at 250 °C its H could return within a second, so its rate holds only if that H is carried off."]}}, "log10_rate_of_the_fastest_reaction_per_site_per_second": {"r²SCAN+rVV10": [1.6, 1.8, 1.4], "rev-vdW-DF2": [-2.5, -2.2, -1.9], "optB88-vdW": [-0.6, -0.6, -0.6], "spread": [4.1, 4.0, 3.3]}, "other_reactions": [{"equation": "Ru(EtCp)₂ → Ru(EtCp)* + EtCp*", "doubts": ["Some of these results are doubtful; see the notes after them."], "r²SCAN+rVV10": {"reaction_energy_eV": -1.81}, "notes_on_the_results": {"doubts": ["Its reaction energy is that of a lower form of the product, to which no way was calculated."]}}], "notes_on_the_results": {"doubts": ["The bound molecule comes within 2.6 Å of its periodic image, so its energy includes that contact."]}}, "SiOCH": {"cell": "1.45 nm², 109 atoms before the gas, 1×1 k-points and 540 eV", "whole_molecule": {"held_by": "no bond or hydrogen bond, going by distances", "shortest_distances_Å": {"its C to the face's H": 2.1}, "bader_charge_of_the_bound_molecule_e": 0.03, "binding_energy_eV": {"r²SCAN+rVV10": -0.84, "rev-vdW-DF2": -0.77, "optB88-vdW": -1.1, "HSE06-D3(BJ)": -0.97, "ωB97M-V": -0.9, "spread": "0.33 eV (39%)"}, "vibrations": "calculated", "desorption": {"log10_prefactor_per_second_at_250_C": 17.3, "log10_rate_constant_per_second": {"r²SCAN+rVV10": [8.6, 10.3, 11.4], "rev-vdW-DF2": [9.3, 10.9, 11.9], "optB88-vdW": [5.5, 7.8, 9.3], "HSE06-D3(BJ)": [7.0, 9.0, 10.3], "ωB97M-V": [7.8, 9.6, 10.8], "spread": [3.8, 3.1, 2.6]}}}, "fastest_reaction_by_r²SCAN+rVV10_at_250_C": {"equation": "O–H* + Ru(EtCp)₂ → O–Ru(EtCp)* + EtCpH", "doubts": ["Some of these results are doubtful; see the notes after them."], "sort": "exchange of its EtCp with the face's O–H", "lengths_at_its_top_Å": {"O–H, parting": 1.24, "H–C, forming": 1.35, "Ru–O, forming": 2.17}, "barrier_eV": {"r²SCAN+rVV10": 2.02, "rev-vdW-DF2": 1.98, "optB88-vdW": 1.91, "HSE06-D3(BJ)": 2.21, "ωB97M-V": 2.35, "spread": "0.44 eV (22%)"}, "top_eV": {"r²SCAN+rVV10": 1.18, "rev-vdW-DF2": 1.2, "optB88-vdW": 0.81, "HSE06-D3(BJ)": 1.24, "ωB97M-V": 1.44, "spread": "0.63 eV (53%)"}, "reaction_energy_with_the_by_product_in_the_gas_eV": {"r²SCAN+rVV10": 1.98, "rev-vdW-DF2": 1.89, "optB88-vdW": 1.57, "HSE06-D3(BJ)": 1.96, "ωB97M-V": 2.02, "spread": "0.45 eV (23%)"}, "desorption_barrier_of_the_by_product_eV": {"r²SCAN+rVV10": 1.73, "rev-vdW-DF2": 1.62, "optB88-vdW": 1.71, "HSE06-D3(BJ)": 1.57, "ωB97M-V": 1.57, "spread": "0.16 eV (9%)"}, "vibrations": "calculated", "log10_prefactor_per_second_at_250_C": 12.2, "notes_on_the_results": {"doubts": ["A stretch of its way has no located saddle, and a higher one may lie there."]}}, "log10_rate_of_the_fastest_reaction_per_site_per_second": {"r²SCAN+rVV10": [-18.6, -14.5, -11.5], "rev-vdW-DF2": [-17.8, -13.6, -10.9], "optB88-vdW": [-13.9, -10.6, -8.3], "HSE06-D3(BJ)": [-18.7, -14.3, -11.4], "ωB97M-V": [-19.5, -15.1, -12.5], "spread": [5.6, 4.5, 4.2]}}}, "inhibitor_on_the_clean_surfaces": {"Cu(100)": {"cell": "1.01 nm², 64 atoms before the gas, 4×4 k-points and 510 eV", "whole_molecule": {"held_by": "3 bonds between its C and the face's Cu and 1 bond between its N and the face's Cu", "shortest_distances_Å": {"its C to the face's Cu": 2.2, "its N to the face's Cu": 2.22}, "bader_charge_of_the_bound_molecule_e": -0.14, "binding_energy_eV": {"r²SCAN+rVV10": -1.43, "rev-vdW-DF2": -0.93, "optB88-vdW": -0.91, "spread": "0.52 eV (36%)"}, "vibrations": "calculated", "desorption": {"log10_prefactor_per_second_at_250_C": 17.7, "log10_rate_constant_per_second": {"r²SCAN+rVV10": [1.3, 4.4, 6.6], "rev-vdW-DF2": [7.2, 9.2, 10.6], "optB88-vdW": [7.5, 9.5, 10.8], "spread": [6.2, 5.1, 4.2]}}}, "fastest_reaction_by_r²SCAN+rVV10_at_250_C": {"equation": "aniline → NHPh* + H*, by N–H scission", "doubts": ["Some of these results are doubtful; see the notes after them."], "sort": "scission of its N–H bond", "lengths_at_its_top_Å": {"N–H, parting": 1.69}, "bader_charge_of_the_gas's_atoms_at_its_end_e": -0.92, "barrier_eV": {"r²SCAN+rVV10": 1.2, "rev-vdW-DF2": 1.18, "optB88-vdW": 1.2, "spread": "0.02 eV (2%)"}, "top_eV": {"r²SCAN+rVV10": -0.23, "rev-vdW-DF2": 0.25, "optB88-vdW": 0.3, "spread": "0.53 eV (230%)"}, "vibrations": "calculated", "log10_prefactor_per_second_at_250_C": 12.9, "notes_on_the_results": {"doubts": ["By r²SCAN+rVV10 at 250 °C its H could return within a second, so its rate holds only if that H is carried off."]}}, "log10_rate_of_the_fastest_reaction_per_site_per_second": {"r²SCAN+rVV10": [1.0, 3.2, 3.6], "rev-vdW-DF2": [-0.6, -0.4, -0.3], "optB88-vdW": [-1.2, -0.9, -0.7], "spread": [2.2, 4.1, 4.3]}, "other_reactions": [{"equation": "aniline → C₆H₆N* + H*, by C–H scission"}]}, "SiOCH": {"cell": "1.45 nm², 109 atoms before the gas, 1×1 k-points and 540 eV", "whole_molecule": {"held_by": "1 hydrogen bond between its N and the face's H and 1 hydrogen bond between its H and the face's O", "shortest_distances_Å": {"its N to the face's H": 1.87, "its H to the face's O": 2.24}, "bader_charge_of_the_bound_molecule_e": 0.06, "binding_energy_eV": {"r²SCAN+rVV10": -0.93, "rev-vdW-DF2": -0.91, "optB88-vdW": -1.13, "HSE06-D3(BJ)": -1.05, "ωB97M-V": -0.98, "spread": "0.22 eV (24%)"}, "vibrations": "calculated", "desorption": {"log10_prefactor_per_second_at_250_C": 17.6, "log10_rate_constant_per_second": {"r²SCAN+rVV10": [7.8, 9.7, 10.9], "rev-vdW-DF2": [8.1, 9.9, 11.1], "optB88-vdW": [5.4, 7.8, 9.3], "HSE06-D3(BJ)": [6.3, 8.5, 9.9], "ωB97M-V": [7.2, 9.2, 10.5], "spread": [2.7, 2.1, 1.8]}}}, "fastest_reaction_by_r²SCAN+rVV10_at_250_C": {"equation": "aniline → NHPh* + H*, by N–H scission, opening one of the face's Si–O bonds", "doubts": ["Some of these results are doubtful; see the notes after them."], "sort": "scission of its N–H bond", "lengths_at_its_top_Å": {"N–H, parting": 1.48, "O–Si, parting": 1.95, "H–O, forming": 1.08, "N–Si, forming": 1.84}, "bader_charge_of_the_gas's_atoms_at_its_end_e": -0.11, "barrier_eV": {"r²SCAN+rVV10": 1.51, "rev-vdW-DF2": 1.56, "optB88-vdW": 1.6, "HSE06-D3(BJ)": 1.48, "ωB97M-V": 1.52, "spread": "0.12 eV (8%)"}, "top_eV": {"r²SCAN+rVV10": 0.58, "rev-vdW-DF2": 0.65, "optB88-vdW": 0.48, "HSE06-D3(BJ)": 0.43, "ωB97M-V": 0.53, "spread": "0.22 eV (38%)"}, "vibrations": "calculated", "log10_prefactor_per_second_at_250_C": 12.2, "notes_on_the_results": {"doubts": ["By r²SCAN+rVV10 at 250 °C its product mostly falls back, so its rate rests on the assumed further step, and would be higher if that is quicker."]}}, "log10_rate_of_the_fastest_reaction_per_site_per_second": {"r²SCAN+rVV10": [-7.3, -8.1, -7.2], "rev-vdW-DF2": [-9.6, -8.7, -7.4], "optB88-vdW": [-7.5, -7.0, -5.9], "HSE06-D3(BJ)": [-6.1, -7.3, -6.7], "ωB97M-V": [-6.7, -7.5, -7.1], "spread": [3.5, 1.7, 1.5]}, "other_reactions": [{"equation": "OH* + aniline → NHPh* + H₂O", "r²SCAN+rVV10": {"reaction_energy_with_the_by_product_in_the_gas_eV": 0.24}}]}}, "inhibitor_layers": {"Cu(100)": {"form": "a layer of C₆H₆N from aniline, held by N–Cu and C–Cu bonds (aniline → C₆H₆N* + ½ H₂)", "molecules_in_the_cell": 4, "molecules_per_nm2": 3.9, "height_Å": 5.8, "bonds_to_the_face": {"N–Cu": {"for_each_molecule": 2.0, "mean_Å": 2.01}, "C–Cu": {"for_each_molecule": 0.2, "mean_Å": 2.32}}, "share_of_the_face_hidden_from_above": 0.94, "widest_opening_from_above_Å": 1.2, "widest_opening_with_one_missing_Å": 2.9, "energy_of_adding_the_first_eV": {"r²SCAN+rVV10": -0.98, "rev-vdW-DF2": -0.5, "optB88-vdW": -0.54, "spread": "0.48 eV (49%)"}}, "SiOCH": {"form": "a layer of C₆H₆N and H from aniline, held by N–Si bonds, in which each molecule has opened one of the face's own bonds (aniline → C₆H₆N* + H*)", "doubts": ["Some of these results are doubtful; see the notes after them."], "height_Å": 5.3, "bonds_to_the_face": {"N–Si": {"for_each_molecule": 1.0, "mean_Å": 1.73}}, "hydrogen_bonds": {"the face's O–H to its N": {"for_each_molecule": 0.2, "mean_Å": 1.81}}, "share_of_the_face_hidden_from_above": 0.88, "widest_opening_from_above_Å": 2.2, "widest_opening_with_one_missing_Å": 3.1, "face's_protons_left_in_the_cell": {"O–H": 8}, "energy_of_adding_the_first_eV": {"r²SCAN+rVV10": -0.95, "rev-vdW-DF2": -0.88, "optB88-vdW": -1.04, "HSE06-D3(BJ)": -1.04, "ωB97M-V": -0.98, "spread": "0.16 eV (17%)"}, "notes_on_the_results": {"doubts": ["By r²SCAN+rVV10 this form wouldn't be taken up in 100 s at 100 Pa and then stay for a second, between 100 and 300 °C, so the layer may not form.", "Its first molecule's energy is -0.95 eV in r²SCAN+rVV10, where the separate calculation of its reactions on the clean face gave -0.54, at another site or in another pose or cell.", "The layer with a hole lies 0.5 eV above the best packing of as many molecules, and one of its face's atoms is 3.3 Å from its place on the clean face. So the hole may be more reactive than a site that was never filled."]}}}, "precursor_on_a_full_layer": {"Cu(100)": {"cell": "1.01 nm², with 116 atoms in the slab and its layer, 2×2 k-points and a cutoff of 510 eV", "doubts": ["Some of these results are doubtful; see the notes after them."], "not_searched": ["The clean face's reaction Ru(EtCp)₂ → Ru(EtCp)* + EtCp* wasn't searched here."], "whole_molecule": {"held_by": "no bond or hydrogen bond, going by distances", "shortest_distances_Å": {"its H to an inhibitor's C": 2.62}, "height_of_its_Ru_above_the_undisturbed_layer's_highest_heavy_atom_Å": 1.9, "bader_charge_of_the_bound_molecule_e": -0.01, "binding_energy_eV": {"r²SCAN+rVV10": -0.85, "rev-vdW-DF2": -0.77, "optB88-vdW": -1.08, "spread": "0.31 eV (36%)"}, "vibrations": "estimated", "desorption": {"log10_prefactor_per_second_at_250_C": 18.2, "log10_rate_constant_per_second": {"r²SCAN+rVV10": [9.4, 11.1, 12.3], "rev-vdW-DF2": [10.4, 11.9, 12.9], "optB88-vdW": [6.6, 8.9, 10.4], "spread": [3.8, 3.0, 2.5]}}}, "fastest_reaction_by_r²SCAN+rVV10_at_250_C": {"equation": "Ru(EtCp)₂ → C₁₄H₁₇Ru* + H*, by C–H scission", "doubts": ["Some of these results are doubtful; see the notes after them."], "sort": "scission of one of its C–H bonds", "lengths_at_its_top_Å": {"C–H, parting": 1.82}, "barrier_eV": {"r²SCAN+rVV10": 2.89, "rev-vdW-DF2": 2.97, "optB88-vdW": 2.97, "spread": "0.08 eV (3%)"}, "reaction_energy_eV": {"r²SCAN+rVV10": 1.56, "rev-vdW-DF2": 1.84, "optB88-vdW": 1.51, "spread": "0.33 eV (21%)"}, "vibrations": "estimated", "log10_prefactor_per_second_at_250_C": 12.1, "notes_on_the_results": {"doubts": ["By r²SCAN+rVV10 at 250 °C its H could return within a second, so its rate holds only if that H is carried off."]}}, "log10_rate_of_the_fastest_reaction_per_site_per_second": {"r²SCAN+rVV10": [-25.3, -20.9, -17.9], "rev-vdW-DF2": [-27.2, -22.4, -19.2], "optB88-vdW": [-23.5, -19.4, -16.7], "spread": [3.7, 3.0, 2.5]}, "notes_on_the_results": {"doubts": ["The bound precursor comes within 2.9 Å of its periodic image, so its energy includes that contact."]}}, "SiOCH": "It wasn't calculated, since this layer isn't shown to stay at any of these temperatures, by any of the methods."}, "precursor_on_a_layer_with_one_molecule_missing": {"Cu(100)": {"cell": "1.01 nm², with 103 atoms in the slab and its layer, 2×2 k-points and a cutoff of 510 eV", "doubts": ["Some of these results are doubtful; see the notes after them."], "not_searched": ["The clean face's reaction Ru(EtCp)₂ → Ru(EtCp)* + EtCp* wasn't searched here.", "The products of an attack at the N that anchors the inhibitor, with a ligand going to the face's Cu didn't keep their bonds as DFT relaxed them."], "whole_molecule": {"held_by": "no bond or hydrogen bond, going by distances", "shortest_distances_Å": {"its H to an inhibitor's C": 2.55}, "height_of_its_Ru_above_the_undisturbed_layer's_highest_heavy_atom_Å": 0.5, "bader_charge_of_the_bound_molecule_e": -0.02, "binding_energy_eV": {"r²SCAN+rVV10": -0.95, "rev-vdW-DF2": -0.79, "optB88-vdW": -1.16, "spread": "0.37 eV (39%)"}, "vibrations": "estimated", "desorption": {"log10_prefactor_per_second_at_250_C": 18.2, "log10_rate_constant_per_second": {"r²SCAN+rVV10": [8.2, 10.1, 11.4], "rev-vdW-DF2": [10.1, 11.7, 12.7], "optB88-vdW": [5.7, 8.1, 9.7], "spread": [4.4, 3.6, 3.0]}}}, "fastest_reaction_by_r²SCAN+rVV10_at_250_C": {"equation": "Ru(EtCp)₂ → C₁₄H₁₇Ru* + H*, by C–H scission", "doubts": ["Some of these results are doubtful; see the notes after them."], "sort": "scission of one of its C–H bonds", "lengths_at_its_top_Å": {"C–H, parting": 1.73}, "barrier_eV": {"r²SCAN+rVV10": 1.63, "rev-vdW-DF2": 1.54, "optB88-vdW": 1.51, "spread": "0.12 eV (7%)"}, "top_eV": {"r²SCAN+rVV10": 0.67, "rev-vdW-DF2": 0.75, "optB88-vdW": 0.35, "spread": "0.40 eV (60%)"}, "reaction_energy_eV": {"r²SCAN+rVV10": -0.12, "rev-vdW-DF2": 0.1, "optB88-vdW": -0.32, "spread": "0.42 eV (350%)"}, "vibrations": "estimated", "log10_prefactor_per_second_at_250_C": 12.5, "notes_on_the_results": {"doubts": ["By r²SCAN+rVV10 at 250 °C its H could return within a second, so its rate holds only if that H is carried off.", "The search moved inhibitors by up to 2.1 Å across the face, and the energies include that. No barrier to those moves was calculated, so the layer may block more than this shows."]}}, "log10_rate_of_the_fastest_reaction_per_site_per_second": {"r²SCAN+rVV10": [-8.6, -7.3, -6.4], "rev-vdW-DF2": [-9.5, -8.1, -7.1], "optB88-vdW": [-4.7, -4.2, -3.8], "spread": [4.8, 3.9, 3.3]}, "notes_on_the_results": {"doubts": ["The bound precursor comes within 2.3 Å of its periodic image, so its energy includes that contact."]}}, "SiOCH": "It wasn't calculated, since this layer isn't shown to stay at any of these temperatures, by any of the methods."}, "comparison": {"about": "These are calculated steps on ideal slabs, and no forecast of whether or where a film grows, even where the methods agree. A rule that we built on such steps called 22 of 50 published cases of selective deposition rightly (44%), where always saying “no selectivity” gets 25. What follows comes from the same states as the rates above. The precursor's uptake is how often an empty site gains it for at least a second. Where the bound molecule stays that long, every collision is assumed to count, less any that a calculated saddle before that state turns back. Otherwise it's the collisions times the chance of its likeliest reaction that leaves its central atom there. It has a range where a product can fall back or carry that atom off, or where the whole molecule, if it ignored its neighbours, would fill most sites but leaves within a second, as the further step that uses that state up takes a second or no time. Where r²SCAN+rVV10 has a by-product leave within that second, its calculated exit is the further step, and gives no range. By our own criterion the inhibitor stays where a lone molecule takes the layer's form within 100 s at 100 Pa, and then can't return to the gas within a second. A form that loses an H to a metal, or an acidic one to a bare metallic nitride's N or a metal's adsorbed O (whose hop to the metal is assumed), stays instead unless it's over 0.2 eV uphill in free energy, with that H adsorbed or gone as H₂ at 0.1 Pa, and always where we lack the H's energy. The layer is then taken to be complete, unless heat removes one of its molecules, or takes one over the top of a scission on a metal (other than a β hydrogen's), within a second, which may only thin it, and the precursor then has no rate. Nor has it where a form that wouldn't last crosses such a top, or loses one of two fragments other than H, sooner than it returns to the gas. Otherwise, where no form stays the surface is taken to be clean, though a few molecules may still break there, and where only another form does, whose layer wasn't calculated, the precursor has no rate. A layer is full by our own cut-off on what a further molecule gains, and a missing molecule's site is as it was before the inhibitor came. Further bonds, cross-links and reactions of a molecule's leftover ligands are left out, and only a few sorts of loss were searched. A form that has given off a by-product is assumed not to return, though on a hydroxylated oxide it might, by taking a neighbouring OH's proton.", "the_inhibitor's_fate": {"Cu(100)": {"note": "These leave out its decomposition, which has no calculated rate.", "r²SCAN+rVV10": ["stays unless it decomposes", "stays unless it decomposes", "stays unless it decomposes"], "rev-vdW-DF2": ["stays unless it decomposes", "stays unless it decomposes", "stays only if its by-product can't return"], "optB88-vdW": ["stays unless it decomposes", "stays unless it decomposes", "stays unless it decomposes"]}, "SiOCH": {"r²SCAN+rVV10": ["doesn't stay by the paths that were found", "doesn't stay by the paths that were found", "doesn't stay"], "rev-vdW-DF2": ["doesn't stay by the paths that were found", "doesn't stay by the paths that were found", "doesn't stay"], "optB88-vdW": ["doesn't stay by the paths that were found", "doesn't stay by the paths that were found", "doesn't stay"], "HSE06-D3(BJ)": ["doesn't stay by the paths that were found", "doesn't stay by the paths that were found", "doesn't stay"], "ωB97M-V": ["doesn't stay by the paths that were found", "doesn't stay by the paths that were found", "doesn't stay"]}}, "log10_of_the_precursor's_uptake_on_Cu(100)_over_that_on_SiOCH": {"without the inhibitor": {"r²SCAN+rVV10": ["17.1 to 22.8", 16.3, 12.9], "rev-vdW-DF2": ["12.4 to 15.3", 11.5, 9.0], "optB88-vdW": ["9.6 to 13.3", 9.9, 7.6], "spread": [9.5, 6.4, 5.3]}}, "at_250_C": {"the inhibitor": "By r²SCAN+rVV10, on Cu(100) the inhibitor stays unless it decomposes, and on SiOCH it doesn't stay by the paths that were found. On Cu(100) the layer's form lasts only if the H that it loses is carried off. On Cu(100) no rate is given for the layer's loss by heat or H₂. ", "without the inhibitor": "By r²SCAN+rVV10, on Cu(100) the precursor is taken up by reacting (Ru(EtCp)₂ → C₁₄H₁₇Ru* + H*, by C–H scission), at about 10^2 s⁻¹. On Cu(100) that holds only if the H that it loses doesn't return. On SiOCH the precursor is taken up by reacting (O–H* + Ru(EtCp)₂ → O–Ru(EtCp)* + EtCpH), at under 10^-10 s⁻¹. On SiOCH part of that reaction's way has no calculated top, so the rate may be too high. Its calculated uptake is at least tenfold faster on Cu(100) by all 3 methods."}}, "run_times": {"about": "Measured hours of all the calculations that this pair draws on, most of which other records share. A card is a GPU.", "programs": ["dft", "dft", "PET-MAD-S 1.6.0", "simple-dftd3 1.7"], "r²SCAN+rVV10": {"core_hours": 1439.32, "card_hours": 0.04}, "rev-vdW-DF2": {"core_hours": 78.8}, "optB88-vdW": {"core_hours": 93.25}, "HSE06-D3(BJ)": {"core_hours": 0.24, "card_hours": 0.1}, "ωB97M-V": {"core_hours": 0.56, "card_hours": 0.22}, "searches, and other runs": {"core_hours": 417.97, "card_hours": 0.22}}}